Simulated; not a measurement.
{"formula": "C17H17N3O", "space_group": "P2_1", "property": "band gap", "method": {"name": "HSE06, without phonons or spin–orbit coupling, but for the values that name the coupling", "program": "dft", "known_error": "In our tests on crystals of molecules or rare-gas atoms, HSE06's gap was 2 to 4.6 eV narrower than our G₀W₀'s and 3.8 narrower than one measured band gap, though 0.3 above one edge of absorption."}, "notes": ["HSE06's band edges were sought on its k-mesh, at points where the ground state's bands lie at or near their edges, and where its own levels pointed to a narrower gap. So a place that symmetry doesn't fix is usually taken from those bands, and is only rough.", "Coordinates of k are in the reciprocal axes of the conventional cell."], "values": {"band_gap_eV": 4.49, "gap_type": "direct", "valence_top_at": "near k = (0.47, 0.46, 0.12)", "conduction_bottom_at": "near k = (0.47, 0.46, 0.12)", "least_direct_gap_eV": 4.49, "band_gap_with_spin_orbit_eV": 4.49}, "structure": {"cell": {"a": 8.699, "b": 8.017, "c": 9.721, "beta": 97.24}, "sites": [["C", "2a", -0.0026, 0, 0.4013], ["C", "2a", 0.0058, 0.8124, 0.2062], ["C", "2a", 0.0717, 0.9409, 0.2917], ["C", "2a", 0.1071, 0.6518, 0.012], ["C", "2a", 0.1367, 0.2415, 0.776], ["C", "2a", 0.1412, 0.4273, 0.5762], ["C", "2a", 0.1536, 0.8069, 0.7979], ["C", "2a", 0.2069, 0.6921, 0.9005], ["C", "2a", 0.2102, 0.3004, 0.6671], ["C", "2a", 0.2185, 0.4779, 0.4534], ["C", "2a", 0.2413, 0.8419, 0.6919], ["C", "2a", 0.309, 0.4854, 0.1251], ["C", "2a", 0.3476, 0.6099, 0.897], ["C", "2a", 0.3653, 0.2318, 0.6446], ["C", "2a", 0.3835, 0.7633, 0.6892], ["C", "2a", 0.4009, 0.4793, 1.0031], ["C", "2a", 0.4357, 0.6477, 0.7905], ["H", "2a", 0.0142, 0.1396, 0.0327], ["H", "2a", 0.0468, 0.1008, 0.4672], ["H", "2a", 0.0426, 0.8676, 0.8016], ["H", "2a", 0.1561, 0.58, 0.3971], ["H", "2a", 0.1888, 0.1441, 0.8438], ["H", "2a", 0.1985, 0.9292, 0.6114], ["H", "2a", 0.2215, 0.3727, 0.382], ["H", "2a", 0.3384, 0.5172, 0.4832], ["H", "2a", 0.3218, 0.3706, 0.1851], ["H", "2a", 0.3454, 0.5904, 0.1939], ["H", "2a", 0.3622, 0.1746, 0.5419], ["H", "2a", 0.3883, 0.3561, 0.954], ["H", "2a", 0.4034, 0.1372, 0.7219], ["H", "2a", 0.4529, 0.3306, 0.6512], ["H", "2a", 0.4532, 0.7918, 0.6071], ["H", "2a", 0.4538, 0.0861, 0.2122], ["H", "2a", 0.4752, 0.9928, 0.9613], ["O", "2a", 0.1459, 0.4996, 0.0793], ["N", "2a", 0.1097, 0.7871, 0.1142], ["N", "2a", 0.2095, 0.9859, 0.2473], ["N", "2a", 0.2318, 0.8927, 0.1423]], "relaxed_in": "r²SCAN+rVV10", "starting_structure": "a measured one from the Crystallography Open Database"}, "ground_state": {"method": "r²SCAN+rVV10", "program": "dft", "energy_above_hull_meV_per_atom": 202, "band_gap_eV": 3.71, "magnetic_order": "none"}, "notes_on_the_results": {"notes": ["The conduction bands are as low at the zone-boundary point k = (0.5, 0.5, −0.5), to within 0.01 eV.", "Spin–orbit coupling doesn't change the gap in r²SCAN on this structure, and so is taken not to change HSE06's."]}, "run_times": {"this_property": ["HSE06 single point with band energies (76 atoms, 8 k-points, bands at 6 k-points): 1.7 min on 16 vCPUs (Intel Xeon).", "r²SCAN single point, 2 runs (76 atoms): 8 s (18 k-points) and 55 s (60 k-points) on 16 vCPUs.", "r²SCAN single point with band energies, 3 runs (76 atoms, 18 k-points): from 12 s (bands at 15 k-points) to 67 s (bands at 46 k-points) on 16 vCPUs, summing to 1.8 min.", "r²SCAN+SOC single point with band energies (76 atoms, 18 k-points, with a search for the band edges over many further k-points): 5.5 min on 16 vCPUs (Intel Xeon).", "Together these used 2.7 vCPU-hours.", "Of these, the runs added for a study of the band edges with spin–orbit coupling (methods run: r²SCAN, r²SCAN+SOC) used 2.2 vCPU-hours.", "A calculation may also rest on runs that weren't added for it."]}}